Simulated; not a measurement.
{"material": "monolayer MoSSe (Se side down) on Au(100)", "family": "contacts to monolayer semiconductors", "design": {"channel": "Se-down-MoSSe", "contact": "Au", "face": "(100)"}, "system": "monolayer MoSSe (Se side down) on Au(100)", "channel": "MoSSe (Se side down)", "contact": "Au", "contact_structure": "fcc", "contact_face": "(100)", "method": "One unstrained sheet on a slab of the contact, relaxed in r²SCAN+rVV10 by our DFT code, with 0.1 eV of Gaussian smearing, from a structure that the learned potential PET-MAD had chosen and relaxed. The free sheet's HSE06 band edges, with spin–orbit shifts from r²SCAN in VASP, are placed by the electrostatic potential at the sheet's innermost atoms. The values are the cells' weighted mean.", "check_against_measurements": {"summary": "Against published spectra of 18 monolayers on clean conductors (such as those of Bruix et al.), hole barriers were 0.20 eV off (root mean square, and 0.64 at worst), and the change from one channel to another 0.13 eV off, while three monolayer transistors' electron barriers (Xing et al. and Liu et al.) were 0.16 to 0.63 eV under the calculated ones. The change from one contact to another is much less sure: in those spectra it was 0.23 eV off, no better than predicting no change (0.20), and in devices, mostly of thicker flakes that were calculated as one sheet, it was 0.34 eV off against 0.42, a gain that rests on one laboratory's series, with only 5 of 14 large calculated changes measured at half their size or more. One more measured contact gave no result, as its relaxation didn't settle. A later comparison, with one spectrum each of MoSSe, WSSe, PtTe₂, phosphorene, arsenene and PbI₂ (such as that of Sakano et al.), was worse: their hole barriers were 0.38 eV off (0.73 for phosphorene), and a change of channel 0.41 eV, against 0.73 for predicting none. Beyond those, only the dichalcogenides of Mo and W, PtSe₂, InSe and GaSe were compared. The other properties, the metallic compounds and most of the other contacts weren't.", "properties": {"electron barrier": {"bar": "missed, with an error of 0.23 eV in a change of contact in spectra, against 0.20 for predicting no change, though it met the bar in devices and, over all the spectra, for a change of channel", "least_change_taken_as_resolved": "0.45 eV"}, "hole barrier": {"bar": "missed, with an error of 0.23 eV in a change of contact in spectra, against 0.20 for predicting no change, though it met the bar in devices and, over all the spectra, for a change of channel", "least_change_taken_as_resolved": "0.45 eV"}}, "failed": {"a barrier's change between two contacts, against spectra": "an error in a change of 0.23 eV, against a bar of 0.40 and 0.20 for predicting no change, though it beat that against devices"}}, "limits": "This is an ideal, clean and static contact to an undoped sheet, unlike a metal that is evaporated straight onto one. The free sheet's edges are moved rigidly, which leaves out the contact's screening of the gap and the mixing of their states. Barriers read from transistors can be far lower. Only pure Fe, Co and Ni have spin, and no charge density wave is looked for, though a contact's free top layer can relax into one. The sheet can shift one thin slab's work function by up to about 0.3 eV.", "notes": ["its edges are moved with the potential at its middle, so once carriers enter a band that lies on one side, the barriers can be off by about 0.3 eV"], "definitions": "The electron barrier is the sheet's conduction edge less the Fermi level, and the hole barrier the Fermi level less its valence edge. The spacing is between the two facing planes of atoms. The work of separation parts the two without letting either relax.", "free_sheet": {"structure": "Janus 2H", "lattice_A": [3.237, 3.237], "ionisation_energy_eV": 5.588, "electron_affinity_eV": 3.641}, "values": {"electron_barrier_eV": 0.947, "hole_barrier_eV": 1.0, "work_function_of_slab_underside_eV": 5.176, "vacuum_level_change_on_adding_sheet_eV": 0.146, "rigid_work_of_separation_J_per_m2": 0.721, "spacing_between_outer_planes_A": 2.771}, "cells": [{"contact_thickness": "5 planes", "contact_strains": [0.0234, -0.0331], "area_A2": 99.8, "weight": 0.5, "values": {"electron_barrier_eV": 0.953, "hole_barrier_eV": 0.994, "work_function_of_slab_underside_eV": 5.166, "vacuum_level_change_on_adding_sheet_eV": 0.163, "rigid_work_of_separation_J_per_m2": 0.726, "spacing_between_outer_planes_A": 2.771}, "largest_force_eV_per_A": 0.008, "structure_from_learned_potential": {"cell_A": [[-1.618, 8.409, 0.0], [-11.328, -2.803, 0.0], [0.0, 0.0, 28.554]], "symbols": ["Mo", "S", "Se", "Mo", "S", "Se", "Mo", "S", "Se", "Mo", "S", "Se", "Mo", "S", "Se", "Mo", "S", "Se", "Mo", "S", "Se", "Mo", "S", "Se", "Mo", "S", "Se", "Mo", "S", "Se", "Mo", "S", "Se", "Au", "Au", "Au", "Au", "Au", "Au", "Au", "Au", "Au", "Au", "Au", "Au", "Au", "Au", "Au", "Au", "Au", "Au", "Au", "Au", "Au", "Au", "Au", "Au", "Au", "Au", "Au", "Au", "Au", "Au", "Au", "Au", "Au", "Au", "Au", "Au", "Au", "Au", "Au", "Au", "Au", "Au", "Au", "Au", "Au", "Au", "Au", "Au", "Au", "Au", "Au", "Au", "Au", "Au", "Au", "Au", "Au", "Au", "Au", "Au"], "positions_A": [[-21.375, 4.292, 19.982], [-21.384, 6.166, 21.512], [-21.369, 6.156, 18.284], [-22.99, 7.09, 19.955], [-22.985, 8.953, 21.503], [-22.972, 8.973, 18.28], [-18.136, 4.299, 20.02], [-18.153, 6.173, 21.549], [-18.128, 6.163, 18.325], [-19.759, 7.105, 19.986], [-19.762, 8.968, 21.53], [-19.734, 8.989, 18.297], [-21.364, 9.906, 19.977], [-21.386, 11.764, 21.533], [-21.356, 11.788, 18.306], [-14.891, 4.284, 20.015], [-14.89, 6.157, 21.549], [-14.913, 6.142, 18.328], [-16.518, 7.094, 20.02], [-16.508, 8.97, 21.543], [-16.522, 8.951, 18.311], [-18.13, 9.9, 20.006], [-18.134, 11.765, 21.554], [-18.129, 11.777, 18.334], [-11.655, 4.285, 19.973], [-11.658, 6.149, 21.521], [-11.667, 6.15, 18.29], [-13.28, 7.083, 19.99], [-13.267, 8.961, 21.514], [-13.294, 8.934, 18.287], [-14.894, 9.887, 19.984], [-14.879, 11.755, 21.529], [-14.897, 11.754, 18.301], [-9.617, 3.47, 15.467], [-6.772, 4.158, 15.447], [-3.949, 4.917, 15.388], [-1.128, 5.639, 15.416], [-8.98, 0.687, 15.452], [-6.155, 1.374, 15.384], [-3.337, 2.129, 15.394], [-0.505, 2.859, 15.462], [-8.495, -2.127, 15.374], [-5.657, -1.443, 15.388], [-2.838, -0.682, 15.396], [-0.012, 0.042, 15.394], [-11.261, 4.555, 13.335], [-8.429, 5.256, 13.335], [-5.597, 5.956, 13.335], [-2.765, 6.657, 13.335], [-10.721, 1.752, 13.335], [-7.889, 2.453, 13.335], [-5.057, 3.153, 13.335], [-2.225, 3.854, 13.335], [-10.182, -1.051, 13.335], [-7.35, -0.35, 13.335], [-4.518, 0.35, 13.335], [-1.686, 1.051, 13.335], [0.0, 0.0, 11.218], [-8.496, -2.102, 11.218], [-5.664, -1.402, 11.218], [-2.832, -0.701, 11.218], [-1.079, 5.606, 11.218], [-9.575, 3.504, 11.218], [-6.743, 4.204, 11.218], [-3.911, 4.905, 11.218], [-0.539, 2.803, 11.218], [-9.036, 0.701, 11.218], [-6.204, 1.402, 11.218], [-3.372, 2.102, 11.218], [-1.686, 1.051, 9.092], [-10.182, -1.051, 9.092], [-7.35, -0.35, 9.092], [-4.518, 0.35, 9.092], [-2.765, 6.657, 9.092], [-11.261, 4.555, 9.092], [-8.429, 5.256, 9.092], [-5.597, 5.956, 9.092], [-2.225, 3.854, 9.092], [-10.721, 1.752, 9.092], [-7.889, 2.453, 9.092], [-5.057, 3.153, 9.092], [-3.372, 2.102, 7.0], [-0.539, 2.803, 7.0], [-9.036, 0.701, 7.0], [-6.204, 1.402, 7.0], [-2.832, -0.701, 7.0], [0.0, 0.0, 7.0], [-8.496, -2.102, 7.0], [-5.664, -1.402, 7.0], [-3.911, 4.905, 7.0], [-1.079, 5.606, 7.0], [-9.575, 3.504, 7.0], [-6.743, 4.204, 7.0]]}, "structure_after_dft": {"cell_A": [[-1.618, 8.409, 0.0], [-11.328, -2.803, 0.0], [0.0, 0.0, 28.554]], "symbols": ["Mo", "S", "Se", "Mo", "S", "Se", "Mo", "S", "Se", "Mo", "S", "Se", "Mo", "S", "Se", "Mo", "S", "Se", "Mo", "S", "Se", "Mo", "S", "Se", "Mo", "S", "Se", "Mo", "S", "Se", "Mo", "S", "Se", "Au", "Au", "Au", "Au", "Au", "Au", "Au", "Au", "Au", "Au", "Au", "Au", "Au", "Au", "Au", "Au", "Au", "Au", "Au", "Au", "Au", "Au", "Au", "Au", "Au", "Au", "Au", "Au", "Au", "Au", "Au", "Au", "Au", "Au", "Au", "Au", "Au", "Au", "Au", "Au", "Au", "Au", "Au", "Au", "Au", "Au", "Au", "Au", "Au", "Au", "Au", "Au", "Au", "Au", "Au", "Au", "Au", "Au", "Au", "Au"], "positions_A": [[-21.37, 4.294, 19.87], [-21.373, 6.166, 21.388], [-21.377, 6.164, 18.17], [-22.987, 7.094, 19.86], [-22.982, 8.963, 21.384], [-22.972, 8.972, 18.168], [-18.129, 4.298, 19.883], [-18.14, 6.167, 21.404], [-18.134, 6.166, 18.184], [-19.753, 7.102, 19.87], [-19.751, 8.968, 21.395], [-19.743, 8.986, 18.174], [-21.363, 9.909, 19.87], [-21.371, 11.773, 21.398], [-21.361, 11.781, 18.178], [-14.889, 4.286, 19.878], [-14.893, 6.154, 21.403], [-14.9, 6.148, 18.182], [-16.515, 7.091, 19.884], [-16.509, 8.963, 21.399], [-16.515, 8.956, 18.177], [-18.128, 9.902, 19.878], [-18.127, 11.768, 21.404], [-18.123, 11.77, 18.182], [-11.653, 4.29, 19.863], [-11.654, 6.156, 21.393], [-11.662, 6.155, 18.169], [-13.277, 7.084, 19.875], [-13.272, 8.96, 21.388], [-13.285, 8.944, 18.171], [-14.894, 9.891, 19.868], [-14.883, 11.76, 21.391], [-14.884, 11.755, 18.17], [-9.61, 3.474, 15.429], [-6.754, 4.173, 15.422], [-3.929, 4.93, 15.392], [-1.119, 5.632, 15.409], [-8.986, 0.682, 15.421], [-6.149, 1.378, 15.386], [-3.345, 2.136, 15.396], [-0.518, 2.842, 15.43], [-8.503, -2.134, 15.379], [-5.675, -1.436, 15.389], [-2.85, -0.676, 15.402], [-0.013, 0.025, 15.392], [-11.261, 4.555, 13.35], [-8.429, 5.256, 13.35], [-5.597, 5.956, 13.35], [-2.765, 6.657, 13.35], [-10.721, 1.752, 13.35], [-7.889, 2.453, 13.35], [-5.057, 3.153, 13.35], [-2.225, 3.854, 13.35], [-10.182, -1.051, 13.35], [-7.35, -0.35, 13.35], [-4.518, 0.35, 13.35], [-1.686, 1.051, 13.35], [0.0, 0.0, 11.281], [-8.496, -2.102, 11.281], [-5.664, -1.402, 11.281], [-2.832, -0.701, 11.281], [-1.079, 5.606, 11.281], [-9.575, 3.504, 11.281], [-6.743, 4.204, 11.281], [-3.911, 4.905, 11.281], [-0.539, 2.803, 11.281], [-9.036, 0.701, 11.281], [-6.204, 1.402, 11.281], [-3.372, 2.102, 11.281], [-1.686, 1.051, 9.212], [-10.182, -1.051, 9.212], [-7.35, -0.35, 9.212], [-4.518, 0.35, 9.212], [-2.765, 6.657, 9.212], [-11.261, 4.555, 9.212], [-8.429, 5.256, 9.212], [-5.597, 5.956, 9.212], [-2.225, 3.854, 9.212], [-10.721, 1.752, 9.212], [-7.889, 2.453, 9.212], [-5.057, 3.153, 9.212], [-3.372, 2.102, 7.166], [-0.539, 2.803, 7.166], [-9.036, 0.701, 7.166], [-6.204, 1.402, 7.166], [-2.832, -0.701, 7.166], [0.0, 0.0, 7.166], [-8.496, -2.102, 7.166], [-5.664, -1.402, 7.166], [-3.911, 4.905, 7.166], [-1.079, 5.606, 7.166], [-9.575, 3.504, 7.166], [-6.743, 4.204, 7.166]]}}, {"contact_thickness": "6 planes", "contact_strains": [0.0234, -0.0331], "area_A2": 99.8, "weight": 0.5, "values": {"electron_barrier_eV": 0.942, "hole_barrier_eV": 1.005, "work_function_of_slab_underside_eV": 5.186, "vacuum_level_change_on_adding_sheet_eV": 0.129, "rigid_work_of_separation_J_per_m2": 0.716, "spacing_between_outer_planes_A": 2.771}, "largest_force_eV_per_A": 0.02, "structure_from_learned_potential": {"cell_A": [[-1.618, 8.409, 0.0], [-11.328, -2.803, 0.0], [0.0, 0.0, 30.672]], "symbols": ["Mo", "S", "Se", "Mo", "S", "Se", "Mo", "S", "Se", "Mo", "S", "Se", "Mo", "S", "Se", "Mo", "S", "Se", "Mo", "S", "Se", "Mo", "S", "Se", "Mo", "S", "Se", "Mo", "S", "Se", "Mo", "S", "Se", "Au", "Au", "Au", "Au", "Au", "Au", "Au", "Au", "Au", "Au", "Au", "Au", "Au", "Au", "Au", "Au", "Au", "Au", "Au", "Au", "Au", "Au", "Au", "Au", "Au", "Au", "Au", "Au", "Au", "Au", "Au", "Au", "Au", "Au", "Au", "Au", "Au", "Au", "Au", "Au", "Au", "Au", "Au", "Au", "Au", "Au", "Au", "Au", "Au", "Au", "Au", "Au", "Au", "Au", "Au", "Au", "Au", "Au", "Au", "Au", "Au", "Au", "Au", "Au", "Au", "Au", "Au", "Au", "Au", "Au", "Au", "Au"], "positions_A": [[-21.376, 4.294, 22.097], [-21.385, 6.167, 23.627], [-21.368, 6.158, 20.399], [-22.99, 7.091, 22.07], [-22.985, 8.954, 23.618], [-22.972, 8.974, 20.395], [-18.137, 4.3, 22.138], [-18.155, 6.175, 23.667], [-18.128, 6.165, 20.443], [-19.76, 7.107, 22.102], [-19.763, 8.969, 23.646], [-19.733, 8.991, 20.413], [-21.364, 9.907, 22.093], [-21.388, 11.765, 23.649], [-21.355, 11.79, 20.422], [-14.892, 4.285, 22.133], [-14.89, 6.158, 23.667], [-14.914, 6.143, 20.446], [-16.519, 7.095, 22.138], [-16.508, 8.972, 23.661], [-16.522, 8.952, 20.429], [-18.131, 9.902, 22.124], [-18.135, 11.767, 23.672], [-18.129, 11.778, 20.453], [-11.656, 4.286, 22.088], [-11.658, 6.149, 23.636], [-11.668, 6.151, 20.406], [-13.28, 7.083, 22.106], [-13.266, 8.962, 23.629], [-13.295, 8.934, 20.402], [-14.894, 9.888, 22.101], [-14.878, 11.755, 23.646], [-14.899, 11.755, 20.418], [-9.62, 3.467, 17.583], [-6.774, 4.154, 17.564], [-3.952, 4.918, 17.504], [-1.131, 5.642, 17.531], [-8.976, 0.686, 17.569], [-6.152, 1.372, 17.5], [-3.334, 2.132, 17.51], [-0.501, 2.864, 17.579], [-8.495, -2.129, 17.49], [-5.657, -1.446, 17.504], [-2.839, -0.68, 17.512], [-0.012, 0.046, 17.509], [-11.261, 4.555, 15.452], [-8.429, 5.256, 15.452], [-5.597, 5.956, 15.452], [-2.765, 6.657, 15.452], [-10.721, 1.752, 15.452], [-7.889, 2.453, 15.452], [-5.057, 3.153, 15.452], [-2.225, 3.854, 15.452], [-10.182, -1.051, 15.452], [-7.35, -0.35, 15.452], [-4.518, 0.35, 15.452], [-1.686, 1.051, 15.452], [0.0, 0.0, 13.334], [-8.496, -2.102, 13.334], [-5.664, -1.402, 13.334], [-2.832, -0.701, 13.334], [-1.079, 5.606, 13.334], [-9.575, 3.504, 13.334], [-6.743, 4.204, 13.334], [-3.911, 4.905, 13.334], [-0.539, 2.803, 13.334], [-9.036, 0.701, 13.334], [-6.204, 1.402, 13.334], [-3.372, 2.102, 13.334], [-1.686, 1.051, 11.215], [-10.182, -1.051, 11.215], [-7.35, -0.35, 11.215], [-4.518, 0.35, 11.215], [-2.765, 6.657, 11.215], [-11.261, 4.555, 11.215], [-8.429, 5.256, 11.215], [-5.597, 5.956, 11.215], [-2.225, 3.854, 11.215], [-10.721, 1.752, 11.215], [-7.889, 2.453, 11.215], [-5.057, 3.153, 11.215], [-3.372, 2.102, 9.091], [-0.539, 2.803, 9.091], [-9.036, 0.701, 9.091], [-6.204, 1.402, 9.091], [-2.832, -0.701, 9.091], [0.0, 0.0, 9.091], [-8.496, -2.102, 9.091], [-5.664, -1.402, 9.091], [-3.911, 4.905, 9.091], [-1.079, 5.606, 9.091], [-9.575, 3.504, 9.091], [-6.743, 4.204, 9.091], [-5.057, 3.153, 7.0], [-2.225, 3.854, 7.0], [-10.721, 1.752, 7.0], [-7.889, 2.453, 7.0], [-4.518, 0.35, 7.0], [-1.686, 1.051, 7.0], [-10.182, -1.051, 7.0], [-7.35, -0.35, 7.0], [-5.597, 5.956, 7.0], [-2.765, 6.657, 7.0], [-11.261, 4.555, 7.0], [-8.429, 5.256, 7.0]]}, "structure_after_dft": {"cell_A": [[-1.618, 8.409, 0.0], [-11.328, -2.803, 0.0], [0.0, 0.0, 30.672]], "symbols": ["Mo", "S", "Se", "Mo", "S", "Se", "Mo", "S", "Se", "Mo", "S", "Se", "Mo", "S", "Se", "Mo", "S", "Se", "Mo", "S", "Se", "Mo", "S", "Se", "Mo", "S", "Se", "Mo", "S", "Se", "Mo", "S", "Se", "Au", "Au", "Au", "Au", "Au", "Au", "Au", "Au", "Au", "Au", "Au", "Au", "Au", "Au", "Au", "Au", "Au", "Au", "Au", "Au", "Au", "Au", "Au", "Au", "Au", "Au", "Au", "Au", "Au", "Au", "Au", "Au", "Au", "Au", "Au", "Au", "Au", "Au", "Au", "Au", "Au", "Au", "Au", "Au", "Au", "Au", "Au", "Au", "Au", "Au", "Au", "Au", "Au", "Au", "Au", "Au", "Au", "Au", "Au", "Au", "Au", "Au", "Au", "Au", "Au", "Au", "Au", "Au", "Au", "Au", "Au", "Au"], "positions_A": [[-21.37, 4.297, 21.964], [-21.374, 6.167, 23.483], [-21.376, 6.166, 20.263], [-22.987, 7.095, 21.954], [-22.983, 8.964, 23.478], [-22.972, 8.973, 20.262], [-18.13, 4.3, 21.978], [-18.141, 6.169, 23.499], [-18.134, 6.169, 20.28], [-19.754, 7.105, 21.966], [-19.752, 8.971, 23.492], [-19.743, 8.988, 20.269], [-21.362, 9.91, 21.964], [-21.372, 11.774, 23.492], [-21.361, 11.784, 20.272], [-14.89, 4.288, 21.973], [-14.892, 6.156, 23.498], [-14.902, 6.148, 20.277], [-16.515, 7.093, 21.98], [-16.509, 8.966, 23.495], [-16.516, 8.957, 20.274], [-18.129, 9.903, 21.975], [-18.128, 11.77, 23.5], [-18.124, 11.771, 20.279], [-11.653, 4.291, 21.957], [-11.654, 6.157, 23.486], [-11.662, 6.156, 20.262], [-13.278, 7.086, 21.969], [-13.272, 8.961, 23.482], [-13.286, 8.945, 20.265], [-14.893, 9.891, 21.963], [-14.883, 11.761, 23.485], [-14.885, 11.755, 20.265], [-9.608, 3.472, 17.524], [-6.753, 4.166, 17.515], [-3.93, 4.932, 17.484], [-1.119, 5.637, 17.504], [-8.987, 0.679, 17.516], [-6.15, 1.372, 17.481], [-3.346, 2.139, 17.489], [-0.52, 2.846, 17.525], [-8.503, -2.136, 17.476], [-5.674, -1.441, 17.483], [-2.85, -0.674, 17.495], [-0.014, 0.029, 17.489], [-11.261, 4.555, 15.442], [-8.429, 5.256, 15.442], [-5.597, 5.956, 15.442], [-2.765, 6.657, 15.442], [-10.721, 1.752, 15.442], [-7.889, 2.453, 15.442], [-5.057, 3.153, 15.442], [-2.225, 3.854, 15.442], [-10.182, -1.051, 15.442], [-7.35, -0.35, 15.442], [-4.518, 0.35, 15.442], [-1.686, 1.051, 15.442], [0.0, 0.0, 13.374], [-8.496, -2.102, 13.374], [-5.664, -1.402, 13.374], [-2.832, -0.701, 13.374], [-1.079, 5.606, 13.374], [-9.575, 3.504, 13.374], [-6.743, 4.204, 13.374], [-3.911, 4.905, 13.374], [-0.539, 2.803, 13.374], [-9.036, 0.701, 13.374], [-6.204, 1.402, 13.374], [-3.372, 2.102, 13.374], [-1.686, 1.051, 11.302], [-10.182, -1.051, 11.302], [-7.35, -0.35, 11.302], [-4.518, 0.35, 11.302], [-2.765, 6.657, 11.302], [-11.261, 4.555, 11.302], [-8.429, 5.256, 11.302], [-5.597, 5.956, 11.302], [-2.225, 3.854, 11.302], [-10.721, 1.752, 11.302], [-7.889, 2.453, 11.302], [-5.057, 3.153, 11.302], [-3.372, 2.102, 9.234], [-0.539, 2.803, 9.234], [-9.036, 0.701, 9.234], [-6.204, 1.402, 9.234], [-2.832, -0.701, 9.234], [0.0, 0.0, 9.234], [-8.496, -2.102, 9.234], [-5.664, -1.402, 9.234], [-3.911, 4.905, 9.234], [-1.079, 5.606, 9.234], [-9.575, 3.504, 9.234], [-6.743, 4.204, 9.234], [-5.057, 3.153, 7.185], [-2.225, 3.854, 7.185], [-10.721, 1.752, 7.185], [-7.889, 2.453, 7.185], [-4.518, 0.35, 7.185], [-1.686, 1.051, 7.185], [-10.182, -1.051, 7.185], [-7.35, -0.35, 7.185], [-5.597, 5.956, 7.185], [-2.765, 6.657, 7.185], [-11.261, 4.555, 7.185], [-8.429, 5.256, 7.185]]}}], "notes_on_the_results": {"notes": ["the sheet is polar, so its ionisation energy and affinity are those of the side that faces the contact; on the free sheet's far side the vacuum level differs from that side's by +0.74 eV, in r²SCAN"]}, "run_times": ["starting structure from the learned potential PET-MAD, 2 runs (93 to 105 atoms): 39 to 43 s each on 16 vCPUs (AMD EPYC, Intel Xeon).", "r²SCAN+rVV10 relaxation in our DFT code (93 atoms): 1,960 s on 16 vCPUs (AMD EPYC).", "r²SCAN+rVV10 single point in our DFT code, 2 runs (93 to 105 atoms): 202 to 442 s each on 60 vCPUs (AMD EPYC).", "r²SCAN+rVV10 single points on the whole and its two parts in our DFT code (93 atoms): 354 s on 16 vCPUs (AMD EPYC).", "r²SCAN+rVV10 relaxation in our DFT code (105 atoms): 292 s on 60 vCPUs (AMD EPYC).", "r²SCAN+rVV10 single points on the whole and its two parts in our DFT code (105 atoms): 182 s on 60 vCPUs (AMD EPYC)."]}